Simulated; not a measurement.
{"formula": "EuPt4B", "space_group": "P6/mmm", "property": "Mössbauer parameters", "of": {"nucleus": "151Eu"}, "method": {"name": "r²SCAN", "program": "dft", "known_error": "In our tests its isomer shifts missed 26 measured ones by 1.3 mm/s on average, of a range of 14."}, "notes": ["The parameters are for atoms at rest. Velocities are for the γ ray of 21.54 keV. The coupling is eQVzz, for the ground level's tabulated quadrupole moment Q of +903 mb (Stone, IAEA, INDC(NDS)-0833, 2021). A site's number counts its element's sites in the structure's order.", "The isomer shift is against EuF₃, from the density at the nucleus by a straight line that is fitted to the measured shifts of 26 sites. It spreads the shifts of Eu(II) about half as widely again as they are measured. For Eu(III) it has held only in oxides and a fluoride. Beside Cl and Br, r²SCAN left that ion partly divalent, and its shift 4 mm/s too low. We haven't compared this nucleus's calculated couplings with measured ones.", "Spin–orbit coupling is left out, which can move the gradients at and beside Eu and Pt. In our tests it moved some heavy elements' by next to nothing, and Bi's in Bi₂Se₃ by over half.", "The gradients are those of the magnetic state, whose order, uneven filling of the orbitals or slight distortion can give a site a gradient or an asymmetry that the structure's symmetry forbids.", "In a metal, Eu that is really trivalent or of intermediate valence can come out too nearly divalent, with a shift that is several mm/s too low.", "The remaining notes are on the crystal's structure and ground state.", "r²SCAN puts Eu's filled 4f levels too high, which narrows the gap of a compound of divalent Eu or closes it, and its volume can be 5% too small. It also binds trivalent Eu too weakly, by about 0.6 eV for each Eu atom beyond its usual error, in our test against measurement.", "r²SCAN can choose the wrong magnetic order in a metal."], "caution": "The crystal's structure or ground state is in some doubt; see the notes after the results.", "values": {"sites": {"Eu1": {"isomer_shift_mm_per_s": -7.3, "quadrupole_coupling_mm_per_s": 14.74, "Vzz_1e21_V_per_m2": 11.7, "asymmetry": 0, "Vzz_axis": "along c"}, "Eu2": {"isomer_shift_mm_per_s": -6.2, "quadrupole_coupling_mm_per_s": 10.58, "Vzz_1e21_V_per_m2": 8.42, "asymmetry": 0, "Vzz_axis": "along c"}}, "mean_isomer_shift_mm_per_s": -6.8}, "structure": {"cell": {"a": 5.49, "c": 7.579}, "sites": [["Eu", "1a", 0, 0, 0], ["Eu", "1b", 0, 0, 0.5], ["Pt", "2c", "1/3", "2/3", 0], ["Pt", "6i", 0.5, 0, 0.301], ["B", "2d", "1/3", "2/3", 0.5]], "relaxed_in": "r²SCAN", "starting_structure": "a measured one from the Crystallography Open Database"}, "ground_state": {"method": "r²SCAN", "program": "dft", "energy_above_hull_meV_per_atom": 0, "magnetic_order": "ferromagnetic", "kind_of_order_is_decided_in_this_method": false}, "notes_on_the_results": {"notes": ["No hyperfine field is given, since in our tests at Eu and Gd its contact part was 3 to 8 times the whole measured field.", "The remaining notes are on the crystal's structure and ground state.", "The magnetic order is undecided, since the lowest states are too close to rank with confidence."]}, "run_times": {"this_property": ["r²SCAN single point with electric field gradients, 2 runs (12 atoms, spin-polarised): 31 s (567 k-points) and 68 s (1,296 k-points) on 16 vCPUs (AMD EPYC)."]}}